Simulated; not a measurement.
{"formula": "Sr2BiSbO6", "space_group": "P2_1/c", "property": "electric field gradients and quadrupole couplings", "method": {"name": "r²SCAN", "program": "dft", "known_error": "In our tests on 74 crystals, 83 quadrupole couplings of various elements lay typically 10% from the measured ones, and within 25% four times in five, though small ones can be far off."}, "notes": ["The gradients are for atoms at rest. Vzz is the tensor's principal value of largest size. A coupling is the size of eQVzz/h, for the isotope's tabulated quadrupole moment Q (Stone, IAEA, INDC(NDS)-0833, 2021, and for Bi arXiv:2503.19488). A site's number counts its element's sites in the structure's order. The gradients are calculated with harder PAW data than usual, which can change the gradients at elements other than Bi by about a tenth.", "Spin–orbit coupling is left out, which can move the gradients at and beside Bi and Sb. In our tests it moved some heavy elements' by next to nothing, and Bi's in Bi₂Se₃ by over half.", "The remaining notes are on the crystal's structure and ground state.", "With spin–orbit coupling a gap in r²SCAN is usually too narrow, so it needn't be nearer the real one than the gap without."], "caution": "Some of these results are doubtful; see the notes after them.", "structure": {"cell": {"a": 5.867, "b": 5.999, "c": 10.189, "beta": 124.9}, "sites": [["Sr", "4e", 0.2614, 0.045, 0.7497], ["Bi", "2a", 0, 0, 0], ["Sb", "2d", 0.5, 0, 0.5], ["O", "4e", 0.1774, 0.0343, 0.2713], ["O", "4e", 0.2719, 0.6879, 0.0462], ["O", "4e", 0.3715, 0.2267, 0.0539]], "relaxed_in": "r²SCAN", "starting_structure": "a calculated one from the Alexandria database"}, "values": {"sites": {"Sr": {"Vzz_1e21_V_per_m2": -5.3, "asymmetry": 0.05, "isotope": "87Sr", "quadrupole_coupling_size_MHz": 39.1, "highest_NQR_line_MHz": 6.51}, "Bi": {"Vzz_1e21_V_per_m2": -3.98, "asymmetry": 0.61, "Vzz_axis": "at 64° to its shortest bond (to O)", "isotope": "209Bi", "quadrupole_coupling_size_MHz": 40.6, "highest_NQR_line_MHz": 6.56}, "Sb": {"Vzz_1e21_V_per_m2": 1.16, "asymmetry": 0.98, "isotope": "121Sb", "quadrupole_coupling_size_MHz": 15.2, "highest_NQR_line_MHz": 4.04}, "O1": {"Vzz_1e21_V_per_m2": 9.19, "asymmetry": 0.1, "isotope": "17O", "quadrupole_coupling_size_MHz": 5.69, "highest_NQR_line_MHz": 1.7}, "O2": {"Vzz_1e21_V_per_m2": 9.2, "asymmetry": 0.07, "isotope": "17O", "quadrupole_coupling_size_MHz": 5.7, "highest_NQR_line_MHz": 1.71}, "O3": {"Vzz_1e21_V_per_m2": 9.06, "asymmetry": 0.05, "isotope": "17O", "quadrupole_coupling_size_MHz": 5.61, "highest_NQR_line_MHz": 1.68}}}, "ground_state": {"method": "r²SCAN", "program": "dft", "energy_above_hull_meV_per_atom": 5, "magnetic_order": "none"}, "notes_on_the_results": {"notes": ["By Löwdin's projections, Bi's p orbital along the axis of Vzz holds 0.53 electrons, and the two across it 0.51 each on average. These counts move charge from anions to cations, so they compare only between sites with like neighbours, and to about 0.03 electron. In our tests an imbalance of under 0.2 electron followed the gradient poorly.", "Where the asymmetry is near 1, Vzz's sign and axis say little.", "The remaining notes are on the crystal's structure and ground state.", "Learned potentials relaxed some other structures of this formula and put them higher, and DFT didn't calculate them, so one may still be lower.", "Without spin–orbit coupling, a wide gap in r²SCAN of an oxide of Bi is typically within about 10% of the measured edge of absorption."]}, "run_times": {"this_property": ["r²SCAN single point with electric field gradients (20 atoms, 140 k-points, 800 eV cutoff): 20 s on 16 vCPUs (AMD EPYC).", "r²SCAN single point (20 atoms, 140 k-points): 12 s on 16 vCPUs (AMD EPYC).", "Together these used 8.5 vCPU-minutes."]}}